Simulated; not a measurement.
{"formula": "HfO2", "space_group": "P2_1/c", "property": "the gap in a hybrid that is tuned to an exact condition in this crystal", "method": {"name": "an optimally tuned hybrid, starting from the crystal as relaxed in r²SCAN", "program": "Our DFT code; Quantum ESPRESSO 7.5 and the patched development version 8.0dev_s227 for the tuning; Wannier90 4.0.3", "run_in": "an optimally tuned hybrid with spin–orbit coupling", "in_general": "It is a PBE-based variant of Wing et al.'s hybrid (arXiv:2012.03278). Exact exchange has a share 1/ε∞ at long range. At short range it is tuned until removing an electron from a valence Wannier function costs its level's depth. Elements beyond Ni bring spin–orbit coupling. On 16 simple solids' measured cells, ours missed measured gaps by 0.13 eV on average, 0.4 at worst, allowing for omitted zero-point motion. Quantum ESPRESSO gives the energies, Wannier90 the function, pydefect the images' term and our DFT code the bands. Our own scripts find the share and the function's level and spread, and take spin–orbit coupling and off-mesh edges from a simpler hybrid.", "caveats": ["With r²SCAN's permittivity in place of a hybrid's, this version's gaps lay 0.1 eV under the published method's on average in 16 solids, and 0.3 eV under at most."]}, "notes": ["The crystal as relaxed in r²SCAN was calculated, with no atom moved, in a hybrid based on PBE whose share of exact exchange changes smoothly with the distance between electrons, from one value to another, and is half-way at 1.3 Å. That distance, set by a range parameter of 0.2 per bohr, is held fixed. Quantum ESPRESSO and Wannier90 tuned the share, and our DFT code gave the bands.", "The share at short range was tuned on a Wannier function of the topmost isolated valence bands (6 per formula unit), the one whose mean level was highest in a first trial. Its centre is at O, and its spread is 1.07 Å².", "None of the solids behind this hybrid's stated error has an element beyond Ba, so its error here may be larger.", "This is the gap of a rigid lattice. Zero-point motion narrows MgO's by 0.5 eV and LiF's by 1.2 (Miglio et al., arXiv:2011.12765; Engel et al., arXiv:2205.04265)."], "structure": {"cell": {"a": 5.114, "b": 5.181, "c": 5.296, "beta": 99.49}, "sites": [["Hf", "4e", 0.2238, 0.0419, 0.2919], ["O", "4e", 0.0521, 0.7424, 0.5214], ["O", "4e", 0.4302, 0.1665, 0.6558]], "relaxed_in": "r²SCAN", "starting_structure": "a measured one from the Crystallography Open Database"}, "values": {"band_gap_by_the_optimally_tuned_hybrid_in_eV": 6.38, "excess_of_the_least_direct_gap_over_the_band_gap_by_the_optimally_tuned_hybrid_in_eV": 0.08, "tuned_share_of_exact_exchange_at_short_range_in_%": 26.7, "spread_of_the_Wannier_function_that_it's_tuned_on_in_Å²": 1.07}, "notes_on_the_results": {"notes": ["At long range the share is 22.0%, the inverse of the electronic permittivity, which by perturbation theory in r²SCAN is 4.54, the mean of the principal values 4.32, 4.63 and 4.67.", "In exact theory, taking an electron out of the highest filled level costs just that level's depth. A solid's bands are too spread out to show whether a hybrid obeys this, so it is asked of the function. In a cell of 48 atoms, with 0.56 eV added for the hole's periodic images, taking the electron out cost 0.07 eV more than the depth at a share of 25%, and 0.09 eV less than the depth at a share of 29%. A straight line through those gives the tuned share, 26.7%. An error of a tenth in the images' term would move that by 1.4 points.", "Band gap in the tuned hybrid, with spin–orbit coupling: 6.38 eV, indirect, from Γ to the zone-boundary point k = (0.5, 0, 0). The least direct gap is 6.46 eV, at a point near k = (0.45, 0, 0.13). Without the coupling the band gap is the same. Here k is in the reciprocal axes of the conventional cell."]}, "run_times": {"this_calculation": ["Our DFT code, r²SCAN DFPT permittivity and Born charges with their ground state (12 atoms, 72 k-points, 288-point k-mesh for the field's response in a reduced basis): 1.9 min on 16 vCPUs (AMD EPYC).", "pydefect, image-charge correction: 2 s on 4 vCPUs (AMD EPYC).", "Our DFT code, PBE0 single point with band energies (12 atoms, 40 k-points, bands at 5 k-points): 56 s on 16 vCPUs (AMD EPYC).", "Our DFT code, range-separated hybrid single point (12 atoms, 40 k-points): 55 s on 16 vCPUs (AMD EPYC).", "Our DFT code, r²SCAN+SOC single point with band energies (12 atoms, 48 k-points, with a search for the band edges over many further k-points): 2.0 min on 16 vCPUs (AMD EPYC).", "Our DFT code, PBE0+SOC single point with band energies (12 atoms, 40 k-points, bands at 2 k-points): 4.3 min on 16 vCPUs (Intel Xeon)."]}}